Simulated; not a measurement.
{"series": "A surface atom hands back one end group and leaves with two (the surface: Si(111), with one H on each top Si atom; the site: 1; the atom's end groups: H₂F; the atom's bonds to the solid: 1; the added atom: Si)", "what_changes": "the group that moves", "about": "These values are gathered from the members' own records, and the series may have further members that aren't given here. A pair of members is compared in the methods that have both. The methods disagree on it if two put it in opposite orders, each by more than any stated margin, and it's otherwise too close to tell if one is within that margin. Signs are counted likewise. A percentage is null where the mean size is within the margin. Agreement between methods doesn't show that they're right.", "quantities": [{"quantity": "the largest rise on the whole way from the reactants to the products, any desorption included, in eV", "methods_and_checks": ["Plane-wave PAW DFT on slabs in the DFT code, with no zero-point terms. A learned potential proposed the structures, r²SCAN+rVV10 converged them, and any other method is a single point on those. Against seven measured activation energies of eliminations from silanes, halodisilanes and germanes in the gas, r²SCAN+rVV10 with zero-point terms was off by 0.18 eV on average (8%), and missed our mark on the changes between like reactions (0.28 eV off, or about 100% of their mean size). On those molecules ωB97M-V (7%) and CCSD(T) (5%) met our marks. Taking SiF₂, SiCl₂, GeCl₂ or GeBr₂ out of a whole dimer on a perfect (100) terrace needed about twice the energy that their measured desorption temperatures imply (2.1 eV or 93% more, for an assumed prefactor of 10¹⁴ per second), which missed our mark, so a real face probably loses them by another route. RPBE has no dispersion term, so can put a state that dispersion binds, as it does a large adsorbed molecule, far too high. The methods' agreement is therefore also counted without it. A value “on a cluster” is a hybrid's on the slab, corrected to the named method on a cluster that is cut from it, and so isn't independent of that hybrid's."], "members": [{"member": "F", "note": "Its own record lists a doubt.", "r²SCAN+rVV10": 3.08, "CCSD(T) on a cluster": 2.89, "HSE06-D3(BJ)": 3.16, "rev-vdW-DF2": 2.83, "RPBE": 2.5, "ωB97M-V": 2.81}, {"member": "H", "note": "Its own record lists a doubt.", "r²SCAN+rVV10": 2.55, "CCSD(T) on a cluster": 2.32, "HSE06-D3(BJ)": 2.59, "rev-vdW-DF2": 2.25, "RPBE": 1.92, "ωB97M-V": 2.22}], "agreement": {"margin": 0.03, "all methods but CCSD(T) on a cluster and RPBE": {"on_each_member's_sign": {"agree": 2, "disagree": 0}, "on_each_pair's_order": {"agree": 1, "disagree": 0}}, "all methods": {"on_each_member's_sign": {"agree": 2, "disagree": 0}, "on_each_pair's_order": {"agree": 1, "disagree": 0}}, "HSE06-D3(BJ) against r²SCAN+rVV10": {"on_each_member's_sign": {"agree": 2, "disagree": 0}, "on_each_pair's_order": {"agree": 1, "disagree": 0}, "mean_difference": 0.06, "mean_absolute_difference_as_percent_of_the_mean_size": 2.1, "mean_absolute_difference_in_changes_between_members_as_percent_of_their_mean_size": 7.5}, "rev-vdW-DF2 against r²SCAN+rVV10": {"on_each_member's_sign": {"agree": 2, "disagree": 0}, "on_each_pair's_order": {"agree": 1, "disagree": 0}, "mean_difference": -0.275, "mean_absolute_difference_as_percent_of_the_mean_size": 9.8, "mean_absolute_difference_in_changes_between_members_as_percent_of_their_mean_size": 9.4}, "ωB97M-V against r²SCAN+rVV10": {"on_each_member's_sign": {"agree": 2, "disagree": 0}, "on_each_pair's_order": {"agree": 1, "disagree": 0}, "mean_difference": -0.3, "mean_absolute_difference_as_percent_of_the_mean_size": 10.7, "mean_absolute_difference_in_changes_between_members_as_percent_of_their_mean_size": 11.3}, "CCSD(T) on a cluster against r²SCAN+rVV10": {"on_each_member's_sign": {"agree": 2, "disagree": 0}, "on_each_pair's_order": {"agree": 1, "disagree": 0}, "mean_difference": -0.21, "mean_absolute_difference_as_percent_of_the_mean_size": 7.5, "mean_absolute_difference_in_changes_between_members_as_percent_of_their_mean_size": 7.5}, "RPBE against r²SCAN+rVV10": {"on_each_member's_sign": {"agree": 2, "disagree": 0}, "on_each_pair's_order": {"agree": 1, "disagree": 0}, "mean_difference": -0.605, "mean_absolute_difference_as_percent_of_the_mean_size": 21.5, "mean_absolute_difference_in_changes_between_members_as_percent_of_their_mean_size": 9.4}}}, {"quantity": "the reaction energy, in eV", "methods_and_checks": ["Plane-wave PAW DFT on slabs in the DFT code, with no zero-point terms. A learned potential proposed the structures, r²SCAN+rVV10 converged them, and any other method is a single point on those. Against seven measured activation energies of eliminations from silanes, halodisilanes and germanes in the gas, r²SCAN+rVV10 with zero-point terms was off by 0.18 eV on average (8%), and missed our mark on the changes between like reactions (0.28 eV off, or about 100% of their mean size). On those molecules ωB97M-V (7%) and CCSD(T) (5%) met our marks. Taking SiF₂, SiCl₂, GeCl₂ or GeBr₂ out of a whole dimer on a perfect (100) terrace needed about twice the energy that their measured desorption temperatures imply (2.1 eV or 93% more, for an assumed prefactor of 10¹⁴ per second), which missed our mark, so a real face probably loses them by another route. RPBE has no dispersion term, so can put a state that dispersion binds, as it does a large adsorbed molecule, far too high. The methods' agreement is therefore also counted without it. A value “on a cluster” is a hybrid's on the slab, corrected to the named method on a cluster that is cut from it, and so isn't independent of that hybrid's."], "members": [{"member": "F", "note": "Its own record lists a doubt.", "r²SCAN+rVV10": 3.08, "CCSD(T) on a cluster": 2.89, "HSE06-D3(BJ)": 3.16, "rev-vdW-DF2": 2.83, "RPBE": 2.5, "ωB97M-V": 2.81}, {"member": "H", "note": "Its own record lists a doubt.", "r²SCAN+rVV10": 2.55, "CCSD(T) on a cluster": 2.32, "HSE06-D3(BJ)": 2.59, "rev-vdW-DF2": 2.25, "RPBE": 1.92, "ωB97M-V": 2.22}], "agreement": {"margin": 0.03, "all methods but CCSD(T) on a cluster and RPBE": {"on_each_member's_sign": {"agree": 2, "disagree": 0}, "on_each_pair's_order": {"agree": 1, "disagree": 0}}, "all methods": {"on_each_member's_sign": {"agree": 2, "disagree": 0}, "on_each_pair's_order": {"agree": 1, "disagree": 0}}, "HSE06-D3(BJ) against r²SCAN+rVV10": {"on_each_member's_sign": {"agree": 2, "disagree": 0}, "on_each_pair's_order": {"agree": 1, "disagree": 0}, "mean_difference": 0.06, "mean_absolute_difference_as_percent_of_the_mean_size": 2.1, "mean_absolute_difference_in_changes_between_members_as_percent_of_their_mean_size": 7.5}, "rev-vdW-DF2 against r²SCAN+rVV10": {"on_each_member's_sign": {"agree": 2, "disagree": 0}, "on_each_pair's_order": {"agree": 1, "disagree": 0}, "mean_difference": -0.275, "mean_absolute_difference_as_percent_of_the_mean_size": 9.8, "mean_absolute_difference_in_changes_between_members_as_percent_of_their_mean_size": 9.4}, "ωB97M-V against r²SCAN+rVV10": {"on_each_member's_sign": {"agree": 2, "disagree": 0}, "on_each_pair's_order": {"agree": 1, "disagree": 0}, "mean_difference": -0.3, "mean_absolute_difference_as_percent_of_the_mean_size": 10.7, "mean_absolute_difference_in_changes_between_members_as_percent_of_their_mean_size": 11.3}, "CCSD(T) on a cluster against r²SCAN+rVV10": {"on_each_member's_sign": {"agree": 2, "disagree": 0}, "on_each_pair's_order": {"agree": 1, "disagree": 0}, "mean_difference": -0.21, "mean_absolute_difference_as_percent_of_the_mean_size": 7.5, "mean_absolute_difference_in_changes_between_members_as_percent_of_their_mean_size": 7.5}, "RPBE against r²SCAN+rVV10": {"on_each_member's_sign": {"agree": 2, "disagree": 0}, "on_each_pair's_order": {"agree": 1, "disagree": 0}, "mean_difference": -0.605, "mean_absolute_difference_as_percent_of_the_mean_size": 21.5, "mean_absolute_difference_in_changes_between_members_as_percent_of_their_mean_size": 9.4}}}]}